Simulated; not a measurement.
{"formula": "CoP2O6", "space_group": "C2/c", "property": "band gap", "method": {"name": "HSE06, without phonons or spin–orbit coupling", "program": "dft", "known_error": "In our tests on 44 magnetic insulators of 3d metals, HSE06 missed the measured gap, mostly an edge of absorption, by 0.7 eV on average, and was usually too wide."}, "notes": ["Whether the gap is direct is judged in the zone of the magnetic cell, which is twice as large as the crystal's primitive cell and folds its bands.", "Excitations within a partly filled d shell can absorb light far below this gap.", "The remaining notes are on the crystal's structure and ground state.", "A crystal with this formula and space group has been made, but this one began from another, predicted structure, and needn't have the same arrangement of atoms.", "r²SCAN+U can choose the wrong magnetic order, or give one to a crystal that really has none."], "caution": "The crystal's structure or ground state is in some doubt; see the notes after the results.", "values": {"band_gap_eV": 4.91, "gap_type": "indirect, but nearly direct", "least_direct_gap_eV": 4.93, "sizes_of_the_largest_moments_within_atomic_spheres_μB": {"Co": 2.64}}, "structure": {"cell": {"a": 9.793, "b": 8.872, "c": 4.994, "beta": 108.43}, "sites": [["Co", "4e", 0, 0.1127, 0.25], ["P", "8f", 0.2118, 0.4106, 0.2398], ["O", "8f", 0.15, 0.2571, 0.1921], ["O", "8f", 0.127, 0.0713, 0.6597], ["O", "8f", 0.1467, 0.4946, 0.4565]], "relaxed_in": "r²SCAN+U (U = 2.3 eV on Co)", "starting_structure": "a calculated one from the Alexandria database"}, "ground_state": {"method": "r²SCAN+U", "program": "dft", "energy_above_hull_meV_per_atom": 0, "band_gap_eV": 3.79, "magnetic_order": "antiferromagnetic"}, "notes_on_the_results": {"notes": ["The remaining notes are on the crystal's structure and ground state.", "The crystal's relaxation moved far from the starting structure."]}, "run_times": {"this_property": ["HSE06 single point with band energies (36 atoms, 16 k-points, bands at 5 k-points, spin-polarised): 72 s on 16 vCPUs (AMD EPYC)."]}}